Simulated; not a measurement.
{"formula": "CaAu3Al7", "space_group": "R-3c", "property": "surface energy and work function", "of": {"face": "(1 1 -2 3)", "terminations": ["Al, with Ca at 0.34 Å beneath it as cut", "Al, with 2 Al at 0.23 Å beneath it as cut"]}, "method": {"name": "r²SCAN on a slab", "program": "dft", "known_error": "In our r²SCAN tests, work functions were 0.2 eV too low on average and up to 0.7 (37 faces of 16 crystals), and five elements' mean surface energies within 21% of measurement; compounds' are untested."}, "notes": ["The surface stress is rough: in our test on one face of a metal, it went from 0.8 to 1.9 N/m with the mesh and the thickness.", "The cut parts a slightly buckled plane of atoms, and a face that ends in the whole plane can have very different values.", "The cut breaks 12.3 Al–Al (2.79 to 2.92 Å), 11.5 Au–Al (2.59 to 2.66 Å), 10.6 Ca–Al (3.34 to 3.36 Å) and 4.4 Ca–Au (3.24 Å) bonds per nm², for the two new faces together.", "The slab's two sides differ, so its energy and stress are their means, and any pair of numbers is in the order of the terminations.", "The slab is bare and stoichiometric. A learned potential (PET-OMat) chose its cut and starting positions, from which r²SCAN relaxed it, with its middle held. A reconstruction may have been missed, and no other thickness was tried.", "The values leave out spin–orbit coupling."], "caution": "Some of these results are doubtful; see the notes after them.", "structure": {"cell": {"a": 8.05, "c": 21.233}, "sites": [["Ca", "6b", 0, 0, 0], ["Au", "18e", 0.3254, 0, 0.25], ["Al", "6a", 0, 0, 0.25], ["Al", "36f", 0.0098, 0.2048, 0.1377]], "relaxed_in": "r²SCAN", "starting_structure": "a calculated one from the Materials Cloud three-dimensional crystals database, as copied in the data set Massive Atomic Diversity", "slab": {"atoms": 66, "thickness_A": 10.5, "surface_cell": {"a": 8.47, "b": 13.94, "gamma": 74.1}}}, "values": {"mean_surface_energy_J_per_m2": 1.22, "work_function_eV": [4.04, 4.3], "mean_tensile_surface_stress_averaged_over_directions_N_per_m": 0.8, "outer_atoms_move_out_from_slab_middle_A": [{"Al": -0.02}, {"Al": -0.55}]}, "ground_state": {"method": "r²SCAN", "program": "dft", "energy_above_hull_meV_per_atom": 13, "magnetic_order": "none"}, "notes_on_the_results": {"notes": ["Relaxing forms new Au–Al bonds of 2.79 Å in place of severed ones.", "It moves Al atoms by up to 1.1 Å, so the values are of a face that has rearranged, and may no longer end as it was cut.", "Another cut of this face gives 1.14 J/m², as the mean of its two sides."]}, "run_times": {"this_property": ["The learned potential PET-OMat, first guess at the structure, which DFT may not use (22 atoms): 9 s on 4 vCPUs (AMD EPYC).", "The learned potential PET-OMat, screening and relaxations of candidate slabs, 3 runs (at most 112 atoms): from 2.0 min (1 face) to 6.0 min (14 faces) on 16 vCPUs (AMD EPYC), summing to 10 min.", "r²SCAN relaxation in a fixed cell, 7 runs (cell with vacuum): from 39 s (44 atoms, 25 k-points, 5 steps) to 2.5 min (66 atoms, 15 k-points, 6 steps) on 16 vCPUs (AMD EPYC), summing to 14 min.", "r²SCAN single point, 12 runs: from 34 s (22 atoms, 490 k-points) to 2.4 min (66 atoms, 28 k-points, cell with vacuum) on 16 vCPUs (AMD EPYC), summing to 20 min.", "Together these used 12 vCPU-hours.", "These runs were for 7 cuts of its faces together."]}}